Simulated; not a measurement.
{"formula": "HfTiMn2", "space_group": "Fm-3m", "property": "orbital make-up of the electronic states", "method": {"name": "r²SCAN, with Löwdin's projections of the states", "program": "our DFT code", "known_error": "In our tests on 61 crystals, our DFT code and VASP agreed within 0.05 eV on a centre and 1 point on a share nine times in ten, but another choice of orbitals often changes a share by 10 to 60% of itself, and typically moves a centre by 0.1 eV, or by 0.3 for an early metal's d and 0.7 for a metal's p."}, "notes": ["Our DFT code projects the states on free atoms' orbitals, made orthogonal by Löwdin's method, and our own script averages over energy, so counts and shares are approximate.", "A shell's centre is the mean energy of the middle 80% of its filled states, over all its element's atoms, and its marks are the means around their 10% and 90% points. Its count includes its share of the bonds, so a formally empty shell has one too.", "Energies are from the Fermi level, and states are counted down to −12 eV, or −17 for Hf 5d and Ti 3d. A shell may have gaps between its marks, so its centre is a mean and needn't be a level. Weight in a distant band can pull a mark far out, and the centre too.", "Densities of states are of both spins, and are converged to about 5%, except beside narrow peaks and in dips. Those at the Fermi level are averaged over about 0.1 eV, so beside a steep edge they take in its tail.", "The rest of the states lies in shells that aren't named, such as most elements' outer s, or in no orbital, as between the atoms. Most metals' empty p shells aren't projected on, so their neighbours' counts and shares take in part of that weight.", "These states are calculated without spin–orbit coupling, which would split Hf 5d.", "The remaining notes are on the crystal's structure and ground state.", "r²SCAN can give a metal moments that are too large, or that the real one lacks, and can choose the wrong order.", "r²SCAN's large moments on Mn made several metals' volumes over 5% too large in our tests."], "values": {"filled_shells": {"Hf 5d": {"electrons_per_atom": 3.2, "centre_eV": -2.13, "lower_mark_eV": -3.7, "upper_mark_eV": -0.4}, "Ti 3d": {"electrons_per_atom": 2.9, "centre_eV": -1.47, "lower_mark_eV": -3.3, "upper_mark_eV": -0.3}, "Mn 3d": {"electrons_per_atom": 5.8, "centre_eV": -2.22, "lower_mark_eV": -3.4, "upper_mark_eV": -0.4}}, "states_at_the_fermi_level_per_eV_per_atom": 1.35, "mean_states_per_eV_per_atom_in_ranges_from_the_fermi_level": {"−1.5 to 0 eV": 1.03, "−0.3 to 0 eV": 1.48, "0 to 0.3 eV": 1.0, "0 to 1.5 eV": 0.82}, "shares_at_the_fermi_level_percent": {"Mn 3d": 44, "Ti 3d": 18, "Hf 5d": 17, "the rest": 20}, "states_at_the_fermi_level_per_eV_per_atom_of_its_element": {"Hf 5d": 0.92, "Ti 3d": 0.99, "Mn 3d": 1.2}}, "structure": {"cell": {"a": 6.387}, "sites": [["Hf", "4a", 0, 0, 0], ["Ti", "4b", 0.5, 0.5, 0.5], ["Mn", "8c", 0.25, 0.25, 0.25]], "relaxed_in": "r²SCAN", "starting_structure": "a calculated one from the Alexandria database"}, "ground_state": {"method": "r²SCAN", "program": "our DFT code", "energy_above_hull_meV_per_atom": 101, "magnetic_order": "ferrimagnetic"}, "notes_on_the_results": {"notes": ["Within 1.5 eV of the Fermi level the density of states, per eV and atom and averaged over about 0.1 eV, is highest (1.55) at −0.10 eV. It stays above half of that from −0.72 to +0.78 eV. Within 1.5 eV of the Fermi level it is lowest (0.57) at +1.10 eV."]}, "run_times": {"this_property": ["Our DFT code, r²SCAN single point with density of states (4 atoms, 10×10×10 k-mesh, 18×18×18 k-mesh for the density of states, spin-polarised): 64 s on 4 vCPUs (Intel Xeon)."]}}